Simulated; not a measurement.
{"formula": "La2MgZnSe5", "space_group": "Cmc2_1", "property": "surface energy and band edges", "of": {"face": "(0 0 1)", "terminations": ["Se, with Mg at 0.54 Å beneath it as cut", "Se, with La at 0.30 Å beneath it as cut"]}, "method": {"name": "r²SCAN on a slab", "program": "dft"}, "notes": ["The cut breaks 11.0 La–Se (3.11 to 3.33 Å) and 5.5 Mg–Se (2.75 Å) bonds per nm², for the two new faces together.", "The slab's two sides differ, so its energy and stress are their means, and any pair of numbers is in the order of the terminations.", "The slab is bare and stoichiometric. A learned potential (PET-OMat) chose its cut.", "The remaining notes are on the crystal's structure and ground state.", "The gap in r²SCAN is typically 20 to 30% too narrow, by our tests."], "caution": "Some of these results are doubtful; see the notes after them.", "values": {"mean_surface_energy_J_per_m2": null, "ionisation_energy_eV": null, "electron_affinity_eV": null}, "structure": {"cell": {"a": 4.119, "b": 17.619, "c": 12.137}, "sites": [["La", "4a", 0, 0.1149, 0], ["La", "4a", 0, 0.1319, 0.3837], ["Mg", "4a", 0, 0.2036, 0.6749], ["Zn", "4a", 0, 0.4423, 0.2339], ["Se", "4a", 0, 0.0483, 0.63], ["Se", "4a", 0, 0.2882, 0.0246], ["Se", "4a", 0, 0.3115, 0.33], ["Se", "4a", 0, 0.3544, 0.6871], ["Se", "4a", 0, 0.4969, 0.9118]], "relaxed_in": "r²SCAN", "starting_structure": "a calculated one from the Alexandria database", "slab": {"atoms": 36, "thickness_A": 24.3, "surface_cell": {"a": 4.12, "b": 9.05, "gamma": 76.8}}}, "ground_state": {"method": "r²SCAN", "program": "dft", "energy_above_hull_meV_per_atom": 17, "magnetic_order": "none"}, "notes_on_the_results": {"notes": ["As cut, the slab has an electric field inside, from a polar cut or from charge that passes between its sides, and it wasn't relaxed. Another termination of this face needn't have one. Such a field tilts a slab's levels, and makes its energy depend on its thickness. So its figures are unreliable, and none is given as a value."], "on_the_method": {"known_error": "None applies, since it gives no value."}}, "run_times": {"this_property": ["The learned potential PET-OMat, first guess at the structure, which DFT may not use (18 atoms): 10 s on 4 vCPUs (AMD EPYC).", "The learned potential PET-OMat, screening and relaxations of candidate slabs, 4 runs (at most 128 atoms): from 46 s (1 face) to 5.8 min (14 faces) on 16 vCPUs (AMD EPYC), summing to 9.3 min.", "r²SCAN relaxation in a fixed cell, 6 runs (cell with vacuum): from 26 s (36 atoms, 8 k-points, 4 steps) to 5.1 min (144 atoms, 4 k-points, 8 steps) on 16 vCPUs (Intel Xeon), summing to 10 min.", "r²SCAN single point, 8 runs: from 42 s (36 atoms, 3 k-points, cell with vacuum) to 2.2 min (36 atoms, 10 k-points, cell with vacuum) on 4 vCPUs (Intel Xeon), summing to 11 min.", "r²SCAN single point, 21 runs: from 20 s (36 atoms, 18 k-points) to 21 min (108 atoms, 28 k-points, cell with vacuum) on 16 vCPUs (Intel Xeon), summing to 90 min.", "r²SCAN single point with band energies, 3 runs (cell with vacuum): from 2.0 min (54 atoms, 10 k-points, bands at 21 k-points) to 14 min (144 atoms, 6 k-points, bands at 12 k-points) on 16 vCPUs (Intel Xeon), summing to 20 min.", "r²SCAN single point with band energies, 2 runs (18 atoms, bands at 1 k-point): 37 s (20 k-points) and 71 s (60 k-points) on 4 vCPUs (Intel Xeon).", "HSE06 single point with band energies (18 atoms, 60 k-points, bands at 1 k-point): 58 s on 32 vCPUs (Intel Xeon).", "HSE06 single point, 3 runs (cell with vacuum): from 89 s (36 atoms, 3 k-points) to 8.8 min (90 atoms, 2 k-points) on 16 vCPUs (Intel Xeon), summing to 12 min.", "Together these used 39 vCPU-hours.", "These runs were for 8 cuts of its faces together."]}}